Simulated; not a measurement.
{"formula": "NiV3O8", "space_group": "P1", "property": "surface energy and band edges", "of": {"face": "(1 1 -1)", "terminations": ["O, with VO (out of VO2) at 1.33 Å and O at 1.91 Å beneath it as cut", "O (out of VO2), with O at 0.62 Å, VO at 0.86 Å and O at 1.61 Å beneath it as cut"]}, "method": {"name": "r²SCAN+U (U = 2.4 eV on Ni and 1 eV on V) on a slab", "program": "dft"}, "notes": ["The cut isn't flat, but goes round some atoms.", "The cut breaks 8.7 V–O (1.83 to 2.15 Å) and 6.5 Ni–O (1.95 to 2.12 Å) bonds per nm², for the two new faces together.", "The slab's two sides differ, so its energy and stress are their means, and any pair of numbers is in the order of the terminations.", "In the slab, the orbitals that have a U started from the crystal's own filling. The free atoms were slightly shaken. The outer ions' other fillings weren't searched, and one may lie lower.", "The slab is bare and stoichiometric. A learned potential (PET-OMat) chose its cut and starting positions, from which r²SCAN+U relaxed it, with its middle held.", "The remaining notes are on the crystal's structure and ground state.", "In our tests on oxides, the gap in r²SCAN with a U missed measured ones by 0.5 eV on average, and was about as often too wide as too narrow.", "r²SCAN+U can choose the wrong magnetic order, or give one to a crystal that really has none."], "caution": "Some of these results are doubtful; see the notes after them.", "values": {"mean_surface_energy_J_per_m2": null, "ionisation_energy_eV": null, "electron_affinity_eV": null}, "structure": {"cell": {"a": 3.796, "b": 6.261, "c": 6.298, "alpha": 74.3, "beta": 89.87, "gamma": 72.44}, "sites": [["Ni", "1a", 0, 0, 0], ["V", "1a", 0.5795, 0.828, 0.396], ["V", "1a", 0.7534, 0.6079, 0.9815], ["V", "1a", 0.8797, 0.2129, 0.4138], ["O", "1a", 0.0441, 0.9005, 0.3517], ["O", "1a", 0.1702, 0.6491, 0.9855], ["O", "1a", 0.4182, 0.1525, 0.3794], ["O", "1a", 0.5441, 0.9052, 0.0588], ["O", "1a", 0.6432, 0.7034, 0.6805], ["O", "1a", 0.7376, 0.5183, 0.3314], ["O", "1a", 0.8484, 0.3159, 0.0434], ["O", "1a", 0.9219, 0.142, 0.6801]], "relaxed_in": "r²SCAN+U (U = 2.4 eV on Ni and 1 eV on V)", "starting_structure": "a calculated one from the Alexandria database", "slab": {"atoms": 96, "thickness_A": 11.9, "surface_cell": {"a": 6.27, "b": 14.72, "gamma": 94.2}}}, "ground_state": {"method": "r²SCAN+U", "program": "dft", "energy_above_hull_meV_per_atom": 51, "magnetic_order": "ferromagnetic", "kind_of_order_is_decided_in_this_method": false}, "notes_on_the_results": {"notes": ["Those differ slightly, which adds to the error of any difference between the runs, and can by itself fail a check.", "The slab, or the cell that it's set against, may not have kept the crystal's state of spins and orbitals. So its figures are unreliable, and none is given as a value.", "The remaining notes are on the crystal's structure and ground state.", "The crystal's relaxation began in space group Cm with 12 atoms in the primitive cell, and didn't keep that symmetry.", "The magnetic order is undecided, since the lowest states are too close to rank with confidence."], "on_the_method": {"known_error": "None applies, since it gives no value."}}, "run_times": {"this_property": ["The learned potential PET-OMat, first guess at the structure, which DFT may not use (24 atoms): 10 s on 4 vCPUs (AMD EPYC).", "The learned potential PET-OMat, screening and relaxations of candidate slabs, 8 runs: from 10 s (at most 96 atoms) to 6.8 min (at most 96 atoms, 1 face) on 16 vCPUs, summing to 35 min.", "r²SCAN+U single point, 25 runs (spin-polarised): from 26 s (24 atoms, 120 k-points) to 19 min (72 atoms, 81 k-points, cell with vacuum) on 16 vCPUs, summing to 2.3 h.", "r²SCAN+U single point, 6 runs (spin-polarised, cell with vacuum): from 18 min (216 atoms, 8 k-points) to 45 min (216 atoms, 24 k-points) on 32 vCPUs, summing to 3.1 h.", "r²SCAN+U single point, with its SCF unconverged (144 atoms, 15 k-points, spin-polarised, cell with vacuum): 3.5 h on 32 vCPUs (AMD EPYC).", "r²SCAN+U single point, out of memory, 2 runs (144 atoms, spin-polarised, cell with vacuum): 17 s (15 k-points) and 22 s (36 k-points) on 32 vCPUs.", "r²SCAN+U single point (144 atoms, 15 k-points, spin-polarised, cell with vacuum): 58 min on 32 vCPUs (AMD EPYC).", "r²SCAN+U single point, unfinished (144 atoms, 45 k-points, spin-polarised, cell with vacuum): 44 min on 32 vCPUs (AMD EPYC).", "r²SCAN+U relaxation in a fixed cell, 5 runs (spin-polarised): from 81 s (24 atoms, 120 k-points, 7 steps) to 28 min (144 atoms, 6 k-points, cell with vacuum, 18 steps) on 16 vCPUs (AMD EPYC), summing to 63 min.", "r²SCAN+U relaxation in a fixed cell, 3 runs (216 atoms, spin-polarised, cell with vacuum): from 25 min (10 k-points, 7 steps) to 43 min (6 k-points, 15 steps) on 32 vCPUs (AMD EPYC), summing to 1.8 h.", "r²SCAN+U single point with band energies (216 atoms, 24 k-points, bands at 11 k-points, spin-polarised, cell with vacuum): 50 min on 32 vCPUs (Intel Xeon).", "r²SCAN+U single point with band energies, 2 runs (spin-polarised): 15 s (12 atoms, 128 k-points, bands at 1 k-point) and 18 min (216 atoms, 8 k-points, bands at 11 k-points, cell with vacuum) on 16 vCPUs (AMD EPYC).", "r²SCAN+U single point with band energies (12 atoms, 72 k-points, bands at 1 k-point, spin-polarised): 22 s on 4 vCPUs (AMD EPYC).", "HSE06 single point with band energies (12 atoms, 72 k-points, bands at 5 k-points, spin-polarised): 62 s on 16 vCPUs (AMD EPYC).", "Together these used 418 vCPU-hours.", "These runs were for 9 cuts of its faces together."]}}